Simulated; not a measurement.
{"material": "amorphous SiO₂/largely crystalline HfO₂ with an oxide layer of 50% Ag and 50% Sr, at 10.9×10¹⁴ cations/cm²", "family": "thinner and thicker dipole layers between amorphous silica and largely crystalline hafnia", "design": {"dopant": "Ag", "codopant": "Sr", "share": 50, "cations": 12}, "added_cations_1e14_per_cm2": {"Ag": 5.44, "Sr": 5.44}, "method": "Learned potentials made this structure. NEP89 quenched the two films, and PET-MAD relaxed them, and then, with every mass set to 25 u, melted the middle of the stack at 5000 K, held it at 3200 K for 4.5 ps, cooled it to 1400 K in 9 ps and then to 100 K, and relaxed it. r²SCAN at 500 eV (PAW, Γ point, dipole correction) then relaxed it for up to 12 steps, towards 0.12 eV/Å. Atoms tagged 0 stayed where the potentials put them, and those tagged 2 moved as one body. The undoped stacks' and crystalline oxides' values were calculated beforehand in the DFT code, with the same PAW files. A threshold shift is the vacuum step of a blank, which is the same stack with a layer of HfO₂, less this stack's. The blank's layer has as many cations as this one. What HSE06 adds to the blank is taken from a blank with eight. No cell was tested for whether bonds still join the silica to the hafnia.", "check_against_measurements": "At this dose the method failed its check. With La, Al and Y, mean shifts from the blank were 0.37 V off, where predicting no shift gives 0.29, though the three came out in the measured order. From the stack with no layer, which wasn't the check's zero, they were 0.20 V off. The measured values were interpolated or scaled from other doses, and the other elements and quantities are unchecked at this one. No measured shift was compared for Ag. Measured with Sr alone, in other stacks: the most negative of five caps of unknown dose (Kirsch et al., Applied Physics Letters, 2008), whose shifts were 0.25 to 0.6 V in size (Sivasubramani et al., VLSI Symposium 2007).", "limits": "There is no silicon channel, gate metal or fixed charge, and the layer was put at the interface by hand. The potentials have no explicit long-range electrostatics. PET-MAD's energies favour large dipoles more than r²SCAN's do, so it probably exaggerates differences between layers. The slab's free faces can set its gap. The melt's height is fixed by an assumed volume for each oxide, which the added thickness mostly repeats.", "note": "This is one small glass. Its step scatters from glass to glass by 0.6 to 1.2 V, depending on the layer, so only the mean of many is a prediction. A state's shares are as the DFT code divides it among the atoms, and another division would give other shares.", "zero_of_the_shifts": "The blank only adds HfO₂ to HfO₂, which should shift nothing, yet its vacuum step lies 0.41 ± 0.05 V from that of the stack with no layer, for an unknown cause. So the zero of these shifts is unsure by about that much, and those from the blank were mostly more negative than the measured ones.", "threshold_shift_of_all_cells_V": {"mean": -1.502, "standard_error": 0.084, "cells": 121, "mean_from_the_stack_with_no_layer": -1.075}, "r2SCAN": {"vacuum_step_hafnia_less_silica_eV": -0.823, "slab_gap_eV": 2.304, "highest_filled_state_shares": {"O": 0.46, "Si": 0.02, "Hf": 0.01, "Ag": 0.5, "Sr": 0.0}, "lowest_empty_state_shares": {"O": 0.39, "Si": 0.04, "Hf": 0.01, "Ag": 0.54, "Sr": 0.02}, "threshold_shift_V": -1.306, "largest_force_left_eV_per_angstrom": 0.116, "dopants": {"Ag": {"effective_coordination_number": 2.76, "oxygen_bond_angstrom": 2.269, "share_of_its_oxygens_on_Si": 0.73, "share_of_its_oxygens_on_Hf": 0.33}, "Sr": {"effective_coordination_number": 5.31, "oxygen_bond_angstrom": 2.541, "share_of_its_oxygens_on_Si": 0.52, "share_of_its_oxygens_on_Hf": 0.68}}, "Si_O_Si_bridges": 41, "oxygens_on_one_Si": 15, "O_O_bonds": 0}, "structure_from_the_learned_potentials": {"cell_angstrom": [10.5, 10.5, 30.0], "elements": "O Si O O O O O O O O O O O Si Si Si O O Si Si O O O O Si Si O Si Si O Si O Si O O O O Si O Si Si O O O Si O O O O O Si O O O O O O O Si O Si O Si O O Si Si Si Si O O O O Hf O O O Hf O O O Hf O O Hf O O Hf Hf O O Hf O O O O Hf O O O O Hf Hf O Hf O Hf Hf O Hf O O O Hf O O Hf O O Hf O O O Hf Hf O Hf O O O O Hf Hf O O Hf O O O O O Hf O O Ag Sr O O O Sr O O O Sr Ag Sr Ag Sr O Ag Sr O O Ag Ag", "tags": "100110001110111100110010000011100110110001111101011010011110000111001100121121222111221122211111122121222221211212221121221121112212211221112221111111111111111111111", "positions_angstrom": [[8.436, 2.745, 18.665], [8.002, 7.991, 6.14], [7.133, 3.147, 7.511], [8.174, 6.333, 9.439], [3.052, 6.312, 11.045], [8.863, 3.274, 5.603], [6.727, 7.056, 5.753], [1.797, 2.548, 8.59], [1.474, 7.948, 9.893], [7.372, 7.699, 12.811], [5.958, 6.792, 10.52], [3.029, 1.208, 6.676], [4.092, 8.701, 10.688], [6.842, 2.863, 18.356], [1.617, 10.179, 15.725], [5.179, 3.574, 16.138], [7.755, 9.486, 5.478], [6.931, 1.698, 5.254], [6.541, 3.969, 11.744], [6.2, 6.858, 12.173], [6.109, 5.636, 7.886], [7.339, 0.576, 7.614], [0.176, 2.337, 10.664], [2.779, 5.827, 8.492], [5.842, 5.8, 6.299], [6.678, 1.872, 8.381], [9.803, 2.257, 8.059], [6.895, 0.259, 6.056], [3.668, 9.949, 9.785], [4.154, 2.844, 17.176], [3.49, 7.681, 11.775], [10.271, 7.116, 8.271], [10.006, 3.238, 6.74], [1.242, 10.334, 14.115], [5.294, 2.898, 11.675], [5.298, 10.439, 6.058], [6.738, 4.356, 10.157], [5.691, 1.419, 11.097], [10.113, 4.796, 7.186], [2.876, 5.554, 6.892], [8.895, 7.682, 8.929], [6.915, 1.654, 9.982], [7.848, 3.251, 12.4], [2.126, 10.281, 9.886], [0.647, 9.406, 10.088], [4.575, 5.108, 16.374], [8.03, 8.326, 7.724], [0.804, 5.327, 10.295], [1.516, 6.285, 6.307], [6.08, 1.47, 18.678], [0.99, 9.075, 13.118], [4.183, 9.732, 8.223], [6.402, 0.621, 12.295], [0.881, 2.665, 6.091], [4.234, 6.1, 6.168], [9.47, 8.644, 10.083], [2.399, 8.308, 12.78], [6.217, 5.276, 12.615], [1.91, 6.366, 9.825], [3.01, 3.944, 6.698], [10.464, 6.344, 6.847], [6.355, 4.455, 5.484], [4.367, 0.51, 7.261], [1.931, 1.072, 16.453], [10.448, 0.186, 9.231], [6.647, 5.802, 9.418], [2.219, 2.569, 7.01], [7.271, 3.165, 5.898], [0.391, 1.775, 9.179], [4.402, 0.726, 10.491], [9.401, 7.14, 5.841], [5.075, 1.674, 8.164], [5.981, 4.028, 19.141], [9.278, 10.015, 24.318], [9.2, 7.841, 19.139], [0.034, 1.963, 20.861], [5.777, 8.552, 22.925], [9.367, 6.374, 20.644], [2.278, 0.775, 22.738], [2.278, 3.3, 22.926], [7.528, 0.809, 24.694], [7.15, 8.24, 19.033], [8.543, 1.005, 14.181], [2.932, 9.187, 15.77], [7.527, 7.433, 23.214], [4.026, 6.06, 24.686], [9.814, 0.288, 18.533], [3.845, 4.38, 18.581], [2.278, 10.017, 24.319], [4.029, 8.867, 24.746], [9.276, 0.769, 22.735], [5.764, 0.826, 20.613], [9.171, 5.173, 18.995], [0.521, 7.076, 17.47], [0.313, 9.487, 16.437], [7.424, 9.892, 20.154], [9.355, 6.139, 17.297], [4.028, 0.809, 24.69], [2.278, 8.55, 22.927], [2.062, 3.847, 19.054], [5.778, 6.026, 22.733], [2.088, 5.583, 20.646], [4.027, 2.184, 23.219], [9.277, 3.295, 22.93], [5.778, 4.769, 24.315], [7.524, 3.619, 24.745], [4.026, 7.436, 23.216], [6.665, 1.404, 14.148], [7.526, 8.867, 24.741], [0.354, 8.998, 18.495], [4.026, 4.729, 20.616], [0.529, 3.616, 24.745], [7.678, 1.942, 21.103], [5.778, 10.018, 24.318], [9.279, 8.546, 22.927], [0.525, 6.057, 24.695], [9.147, 3.429, 20.466], [2.361, 9.129, 18.656], [9.281, 6.019, 22.734], [3.998, 8.146, 19.365], [2.272, 6.024, 22.736], [4.028, 3.619, 24.744], [9.731, 4.685, 16.04], [9.284, 0.312, 20.5], [0.527, 7.43, 23.22], [7.788, 4.71, 21.121], [5.964, 5.463, 20.75], [0.711, 7.12, 21.009], [0.528, 8.866, 24.746], [7.527, 6.06, 24.686], [5.746, 6.748, 19.253], [2.277, 4.768, 24.318], [7.526, 2.182, 23.22], [5.472, 8.88, 18.067], [3.792, 7.237, 21.121], [0.528, 2.181, 23.219], [5.777, 3.301, 22.924], [4.451, 9.888, 20.306], [7.879, 7.552, 16.972], [3.022, 6.297, 18.682], [5.78, 0.775, 22.737], [9.278, 4.767, 24.318], [0.525, 0.807, 24.69], [7.477, 7.238, 21.018], [9.536, 4.361, 11.062], [2.282, 0.709, 20.363], [0.227, 4.678, 20.908], [4.745, 7.368, 12.783], [0.449, 9.744, 11.724], [0.127, 2.449, 17.292], [6.705, 3.319, 16.773], [4.231, 1.979, 21.102], [0.314, 9.648, 20.538], [2.49, 6.91, 16.262], [6.105, 6.58, 16.396], [4.389, 0.353, 17.055], [4.883, 8.869, 14.462], [9.008, 0.878, 11.697], [6.128, 10.462, 15.278], [8.787, 4.16, 14.223], [8.618, 9.16, 15.053], [10.435, 8.069, 13.767], [5.372, 2.933, 14.684], [2.268, 3.58, 10.871], [9.425, 6.905, 12.085]]}, "structure_after_r2SCAN": {"cell_angstrom": [10.5, 10.5, 30.0], "elements": "O Si O O O O O O O O O O O Si Si Si O O Si Si O O O O Si Si O Si Si O Si O Si O O O O Si O Si Si O O O Si O O O O O Si O O O O O O O Si O Si O Si O O Si Si Si Si O O O O Hf O O O Hf O O O Hf O O Hf O O Hf Hf O O Hf O O O O Hf O O O O Hf Hf O Hf O Hf Hf O Hf O O O Hf O O Hf O O Hf O O O Hf Hf O Hf O O O O Hf Hf O O Hf O O O O O Hf O O Ag Sr O O O Sr O O O Sr Ag Sr Ag Sr O Ag Sr O O Ag Ag", "tags": "100110001110111100110010000011100110110001111101011010011110000111001100121121222111221122211111122121222221211212221121221121112212211221112221111111111111111111111", "positions_angstrom": [[8.623, 2.219, 18.348], [8.002, 7.991, 6.14], [7.133, 3.147, 7.511], [8.165, 6.354, 9.455], [2.982, 6.178, 11.028], [8.863, 3.274, 5.603], [6.727, 7.056, 5.753], [1.797, 2.548, 8.59], [1.476, 7.9, 9.875], [7.29, 7.666, 12.784], [5.92, 6.676, 10.511], [3.029, 1.208, 6.676], [4.11, 8.553, 10.645], [7.038, 2.299, 18.033], [1.824, 9.766, 15.647], [5.275, 3.126, 15.882], [7.755, 9.486, 5.478], [6.931, 1.698, 5.254], [6.64, 3.875, 11.67], [6.189, 6.73, 12.148], [6.109, 5.636, 7.886], [7.339, 0.576, 7.614], [0.195, 2.228, 10.654], [2.779, 5.827, 8.492], [5.842, 5.8, 6.299], [6.678, 1.872, 8.381], [9.803, 2.257, 8.059], [6.895, 0.259, 6.056], [3.729, 9.867, 9.807], [4.3, 2.357, 16.924], [3.486, 7.54, 11.728], [10.271, 7.116, 8.271], [10.006, 3.238, 6.74], [1.368, 10.151, 14.105], [5.371, 2.843, 11.601], [5.298, 10.439, 6.058], [6.804, 4.293, 10.089], [5.779, 1.34, 11.133], [10.113, 4.796, 7.186], [2.876, 5.554, 6.892], [8.895, 7.682, 8.929], [6.959, 1.58, 9.965], [7.988, 3.159, 12.241], [2.198, 10.229, 9.925], [0.708, 9.382, 10.058], [4.794, 4.663, 16.245], [8.03, 8.326, 7.724], [0.742, 5.252, 10.153], [1.516, 6.285, 6.307], [6.29, 0.93, 18.452], [1.014, 8.98, 13.036], [4.183, 9.732, 8.223], [6.521, 0.594, 12.349], [0.881, 2.665, 6.091], [4.234, 6.1, 6.168], [9.476, 8.661, 10.07], [2.386, 8.176, 12.693], [6.347, 5.162, 12.585], [1.87, 6.312, 9.798], [3.01, 3.944, 6.698], [10.464, 6.344, 6.847], [6.355, 4.455, 5.484], [4.367, 0.51, 7.261], [2.137, 0.565, 16.536], [10.552, 0.13, 9.125], [6.668, 5.752, 9.404], [2.219, 2.569, 7.01], [7.271, 3.165, 5.898], [0.406, 1.74, 9.148], [4.524, 0.575, 10.551], [9.401, 7.14, 5.841], [5.075, 1.674, 8.164], [6.228, 3.521, 18.771], [9.514, 9.414, 24.076], [9.426, 7.246, 18.927], [0.246, 1.367, 20.599], [6.014, 7.951, 22.683], [9.597, 5.764, 20.408], [2.514, 0.174, 22.496], [2.515, 2.699, 22.685], [7.765, 0.208, 24.452], [7.377, 7.667, 18.811], [8.752, 0.842, 14.13], [3.144, 8.797, 15.555], [7.763, 6.832, 22.973], [4.262, 5.458, 24.444], [9.969, -0.311, 18.339], [4.062, 3.879, 18.335], [2.515, 9.416, 24.078], [4.265, 8.266, 24.504], [9.512, 0.168, 22.493], [6.0, 0.265, 20.38], [9.482, 4.588, 18.734], [0.766, 6.554, 17.239], [0.55, 8.969, 16.287], [7.621, 9.303, 19.939], [9.591, 5.648, 17.08], [4.264, 0.208, 24.448], [2.514, 7.949, 22.686], [2.268, 3.327, 18.826], [6.015, 5.425, 22.491], [2.283, 4.959, 20.416], [4.264, 1.583, 22.977], [9.514, 2.694, 22.688], [6.014, 4.168, 24.073], [7.761, 3.018, 24.503], [4.263, 6.834, 22.975], [6.874, 1.211, 14.263], [7.763, 8.266, 24.5], [0.582, 8.428, 18.312], [4.269, 4.162, 20.357], [0.766, 3.015, 24.503], [7.918, 1.35, 20.847], [6.015, 9.417, 24.076], [9.516, 7.945, 22.685], [0.762, 5.456, 24.453], [9.36, 2.825, 20.191], [2.59, 8.541, 18.427], [9.518, 5.418, 22.492], [4.226, 7.559, 19.141], [2.508, 5.422, 22.494], [4.265, 3.018, 24.502], [10.003, 4.205, 15.829], [9.501, -0.306, 20.299], [0.764, 6.829, 22.978], [8.02, 4.116, 20.846], [6.197, 4.886, 20.506], [0.946, 6.513, 20.744], [0.765, 8.265, 24.504], [7.764, 5.459, 24.444], [5.97, 6.175, 19.018], [2.514, 4.166, 24.076], [7.763, 1.581, 22.978], [5.693, 8.259, 17.779], [4.076, 6.677, 20.896], [0.765, 1.58, 22.977], [6.014, 2.7, 22.682], [4.684, 9.358, 19.97], [8.122, 7.07, 16.776], [3.217, 5.765, 18.464], [6.017, 0.174, 22.496], [9.514, 4.166, 24.076], [0.762, 0.206, 24.448], [7.704, 6.633, 20.775], [9.698, 4.285, 11.205], [2.497, 0.162, 20.104], [0.44, 4.064, 20.698], [4.699, 7.136, 12.752], [0.498, 9.732, 11.684], [0.406, 2.073, 17.146], [6.83, 2.601, 16.386], [4.463, 1.407, 20.862], [0.558, 9.061, 20.327], [2.748, 6.513, 16.049], [6.222, 6.265, 16.171], [4.553, -0.17, 17.015], [5.216, 8.58, 14.413], [9.016, 0.725, 11.622], [6.384, 10.189, 15.3], [9.043, 3.81, 14.029], [8.768, 8.956, 15.1], [10.399, 7.992, 13.603], [5.374, 2.673, 14.365], [2.216, 3.523, 10.897], [9.333, 6.849, 12.01]]}, "run_times": ["melt and quench of 2 cells with the learned potential PET-MAD, 64 runs (165 atoms): 2,866 to 7,043 s each on 4 vCPUs (AMD EPYC, Intel Xeon).", "r²SCAN relaxation, 124 runs (165 atoms): 115 to 1,288 s each on 16 vCPUs (AMD EPYC, Intel Xeon).", "HSE06 single point, 4 runs (165 atoms): 513 to 999 s each on 16 vCPUs (AMD EPYC, Intel Xeon)."]}